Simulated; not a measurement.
{"formula": "Rb3CuMg2Cl9", "space_group": "C2/m", "property": "relaxed structure and formation energy", "method": {"name": "r²SCAN+rVV10", "program": "dft"}, "notes": ["A learned potential took the relaxation's first steps, and DFT finished it. No distortion of lower symmetry was looked for, except any that an order of spins or orbitals brings, so the crystal may be unstable against one.", "The hull is built from a list of measured and predicted phases of these elements, in the same method. Most of those were relaxed by a learned potential and then loosely by DFT, which in a few left the potential's cell as it was.", "In our tests the cohesive energies of 22 transition metals missed by 0.4 eV per atom on average, and a compound carries its elements' errors in proportion.", "A label such as Rb1 counts that element's sites, in the structure's order.", "The formation energy is relative to bcc Rb, fcc Cu, hcp Mg and Cl₂ molecules.", "Our list of phases has no other structure of this formula, so none was compared.", "Its gap is called direct or indirect in the zone of the magnetic cell, which is twice as large as the crystal's primitive cell and folds its bands.", "Without a U, the gap in r²SCAN+rVV10 of a compound with moments on an open d shell can be several times too narrow.", "r²SCAN+rVV10 can choose the wrong magnetic order, or give one to a crystal that really has none."], "caution": "Some of these results are doubtful; see the notes after them.", "values": {"formation_energy_eV_per_atom": -1.99, "energy_above_hull_meV_per_atom": 32, "cohesive_energy_eV_per_atom": 3.46, "band_gap_eV": 0.51, "gap_is_direct": true, "least_direct_gap_eV": 0.51, "density_g_per_cm3": 3.15, "volume_Å3_per_atom": 24.15, "magnetic_order": "antiferromagnetic", "kind_of_order_is_decided_in_this_method": true, "net_moment_μB_per_formula_unit": 0.0, "dimensions_of_bonding": 3, "is_polar": false, "nearest_neighbours_Å": {"Cu–Cl": 2.27, "Mg–Cl": 2.45, "Rb–Cl": 3.38}, "neighbours": {"Rb1 and Rb2": "12 Cl at 3.38 to 3.72 Å [RbCl₁₂ cuboctahedron]", "Cu": "6 Cl (2 at 2.27 and 4 at 2.52 Å) [CuCl₆ octahedron, uneven bonds]", "Mg": "6 Cl at 2.45 to 2.59 Å [MgCl₆ octahedron]", "Cl1 and Cl2": "2 Mg at 2.45 to 2.50 Å (180° apart) and 4 Rb at 3.49 to 3.52 Å", "Cl3 and Cl4": "1 Cu at 2.27 to 2.52 Å, 1 Mg at 2.46 to 2.59 Å and 4 Rb at 3.38 to 3.72 Å"}, "lowest_mixture_of_other_formulas": [{"formula": "RbMgCl3", "space_group": "P6_3/mmc", "share_of_atoms": 0.667, "formation_energy_eV_per_atom": -2.307, "structure_is_from": "the Materials Project"}, {"formula": "RbCuCl3", "space_group": "I4/mcm", "share_of_atoms": 0.333, "formation_energy_eV_per_atom": -1.451, "structure_is_from": "the Materials Project"}], "energy_above_that_mixture_meV_per_atom": 32}, "structure": {"cell": {"a": 12.05, "b": 7.031, "c": 8.555, "beta": 91.39}, "sites": [["Rb", "2a", 0, 0, 0], ["Rb", "4i", 0.3385, 0, 0.3333], ["Cu", "2c", 0, 0, 0.5], ["Mg", "4i", 0.3326, 0, 0.8314], ["Cl", "2b", 0, 0.5, 0], ["Cl", "4e", 0.25, 0.25, 0], ["Cl", "4i", 0.1481, 0, 0.6696], ["Cl", "8j", 0.0933, 0.2513, 0.3388]], "relaxed_in": "r²SCAN+rVV10", "before_relaxation": {"source": "a calculated one from the Alexandria database", "space_group": "P-3m1", "cell": {"a": 7.096, "c": 8.721}, "sites": [["Rb", "1a", 0, 0, 0], ["Rb", "2d", "1/3", "2/3", 0.3375], ["Cu", "1b", 0, 0, 0.5], ["Mg", "2d", "1/3", "2/3", 0.8331], ["Cl", "3e", 0.5, 0, 0], ["Cl", "6i", 0.1652, 0.8348, 0.6629]]}}, "notes_on_the_results": {"notes": ["The crystal's relaxation began in space group P-3m1 with 15 atoms in the primitive cell, and didn't keep that symmetry.", "Through its 6 Cl, Cu shares corners with 6 Mg. Through its 6 Cl, Mg shares corners with 3 Cu and 3 Mg (Mg–Cl–Mg 180°). That count leaves out Rb.", "Against the structure on which the magnetic orders were first compared, the lowest one's relaxation strains the crystal by up to 1.4% and shifts atoms by up to 0.21 Å."], "on_the_method": {"known_error": "On compounds with a large volume per atom in our tests, it missed measured formation enthalpies by 0.06 eV per atom and volumes by 1.7% on average. Its competing phases and elements may have used any of our builds. Put on one zero, their energies agreed within 0.13 meV per atom in nine of ten, but about one magnetic run in fifty ended in another state."}}, "run_times": {"relaxation_and_ground_state": ["The learned potential PET-MAD, first guess at the structure, which DFT may not use (15 atoms): 17 s on 4 vCPUs (Intel Xeon).", "r²SCAN+rVV10 single point, 2 runs (15 atoms): 18 s (100 k-points, light settings) and 21 s (36 k-points, spin-polarised) on 4 vCPUs (Intel Xeon).", "r²SCAN+rVV10 single point, 15 runs (spin-polarised): from 7 s (15 atoms, 72 k-points, light settings) to 79 s (30 atoms, 72 k-points) on 16 vCPUs, summing to 7.1 min.", "r²SCAN+rVV10 relaxation, 3 runs (spin-polarised): from 9 s (15 atoms, 135 k-points, 4 steps) to 83 s (30 atoms, 60 k-points, 7 steps) on 16 vCPUs, summing to 2.5 min.", "r²SCAN+rVV10 single point with band energies, 2 runs (30 atoms, 72 k-points, spin-polarised): 75 s (bands at 21 k-points) and 1.8 min (bands at 78 k-points) on 16 vCPUs (Intel Xeon).", "Together these used 3.4 vCPU-hours."]}}